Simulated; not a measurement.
{"what": "The passage of one Na atom through graphene with a 21.8° tilt boundary of pentagons and heptagons.", "series": ["Metals through graphene with a 21.8° tilt boundary of pentagons and heptagons (the metal changes)", "Na through openings in graphene (the opening changes)"], "method": "Plane-wave PAW DFT in our DFT code, with a smooth cutoff about 390 eV, Gaussian smearing of 0.05 eV, a dipole correction and a search for lower electronic states at each minimum and top. Structures, and every value that names no other method, are from r²SCAN+rVV10 on a shifted 2×2 k-mesh, at its own lattice constant. The values of HSE06+rVV10, rev-vdW-DF2, RPBE are single points at those structures, and not their own minima or saddles. HSE06's rVV10 has our DFT code's own fitted damping. RPBE has no dispersion. Each value under energies includes the change that r²SCAN+rVV10 gave on a shifted 4×4 k-mesh. The periodic cell is neutral, with one guest, and the sheet free-standing, with no substrate, metal film or field. Energies are static, with no zero-point or thermal terms, and with collinear spin and no spin–orbit coupling.", "search": "The learned potential PET-MAD-S 1.6 proposed the structures: it dropped the atom on up to ten spots of each face (or of one, where they're alike) and put it at 16 random places in the sheet, all within 2.3 Å of the defect's middle, and relaxed 15 ways through, of which 2 had their minima relaxed in DFT. The minima and tops given here were then relaxed in r²SCAN+rVV10, with every atom free and the cell fixed, the tops by a climbing elastic band. The atom was also dropped into the widest channel in r²SCAN+rVV10 itself. The path is the lowest over all those hops, which may be joined through copies by symmetry. Hops that looked far lower than the highest weren't climbed. No path was tried on which the atom stays behind in place of one of the sheet's, so a lower route may exist. The landings and the path were chosen on the coarser k-mesh. In choosing the deepest minimum, two more within 0.15 eV of the lowest were also compared on the finer one.", "lab_check": "The barriers are unchecked, as we found no measured one for a metal's passage through a known opening. Against related measurements, mostly on supported sheets or bulk crystals, r²SCAN+rVV10 missed two of our marks. Taking a top under the free atom's energy plus 0.3 eV as passable, it gave 4 of 5 reported outcomes (3 of them inferred with DFT's help), but not the only one that was blocked, Au at bilayer silica. For K on graphene it gave a binding 46% (0.46 eV) stronger, and a height just over 7% lower, than those on graphite, against marks of 25% and 7%. It met our marks on 6 bond lengths in graphene's holes (1.2% off on average; 4 are EXAFS fits of N-doped carbon powders) and on adatoms' sites and magnetism (5 of 6 right, but not Co's site).", "known_errors": "The search can miss a lower path or minimum. A second one, with other random starts and twice the effort, moved 5 of 58 random cases' barriers by over 0.1 eV: one down by 0.4 eV (53%), and four up by 8 to 14%. Another learned potential led DFT to a barrier over 0.1 eV lower in 2 of 27 (by 4 to 5%), and to such a deeper minimum in 1 of 28 (by 7% of its binding). Cells about twice as large moved 10 barriers by 0.05 eV on average (1.5% of their mean, but 45% of the smallest), and their binding energies by up to 7%, though the cases that depend most on the k-mesh weren't among them. In 4 cases VASP, on the same structures, differed by up to 0.02 eV in the barrier (at most 8%) and up to 0.13 eV in the binding energy (29% of that one).", "definitions": "A minimum counts if the guest has pulled none of the sheet's atoms from its place and lies within 3.1 Å of the defect's axis, or else only where no other was found. A landing is the lowest such one that an atom dropped from that side relaxed into, which can lie within the sheet, or at which the proposed paths stopped at over 0.5 Å from the middle on that side, if the way from there has the same top. A barrier is the path's top over that landing, so it leaves out the energy to get away again afterwards. The binding energy is the free atom's and the empty sheet's, less that of the deepest minimum that counts, which needn't lie on the path. A height is over the sheet's middle plane, as that lies about the atom. The solid metal is bcc Na.", "empty_sheet": {"cell": "C96", "unstrained_lattice_constant_A": 2.455, "faces_are_alike": true, "widest_straight_channel_radius_to_the_nuclei_A": 1.54, "buckling_A": 0.11, "cell_moment_muB": {"r²SCAN+rVV10": 0.0, "HSE06+rVV10": 0.0, "rev-vdW-DF2": 0.0, "RPBE": 0.0}, "work_function_of_the_upper_face_eV": 4.41, "about": "The cell holds two opposed boundaries, 9.7 Å apart, and its sides were relaxed before the guest came."}, "free_atom_moment_muB": {"r²SCAN+rVV10": 1.0, "HSE06+rVV10": 1.0, "rev-vdW-DF2": 1.0, "RPBE": 1.0}, "energies": {"barrier_from_above_eV": {"r²SCAN+rVV10": 9.93, "HSE06+rVV10": 10.46, "rev-vdW-DF2": 9.64, "RPBE": 9.46}, "binding_energy_eV": {"r²SCAN+rVV10": 1.42, "HSE06+rVV10": 1.34, "rev-vdW-DF2": 1.16, "RPBE": 0.9}, "top_over_the_free_atom_eV": {"r²SCAN+rVV10": 8.51, "HSE06+rVV10": 9.12, "rev-vdW-DF2": 8.48, "RPBE": 8.57}, "deepest_minimum_over_the_solid_metal_eV": {"r²SCAN+rVV10": -0.29}, "top_over_the_solid_metal_eV": {"r²SCAN+rVV10": 9.65}, "deepest_minimum_over_an_adatom_on_the_perfect_sheet_eV": {"r²SCAN+rVV10": -0.5, "HSE06+rVV10": -0.55, "rev-vdW-DF2": -0.46, "RPBE": -0.46}, "top_over_an_adatom_on_the_perfect_sheet_eV": {"r²SCAN+rVV10": 9.44, "HSE06+rVV10": 9.92, "rev-vdW-DF2": 9.19, "RPBE": 9.01}}, "agreement": {"barrier_from_above": "The 4 functionals span 1.00 eV (10% of r²SCAN+rVV10's value), and agree on the sign.", "binding_energy": "The 4 functionals span 0.52 eV (37% of r²SCAN+rVV10's value), and agree on the sign.", "top_over_the_free_atom": "The 4 functionals span 0.64 eV (8% of r²SCAN+rVV10's value), and agree on the sign."}, "rates": {"about": "log₁₀ of the passages a second of an atom at the upper landing, by Arrhenius's law with an assumed, and not calculated, attempt frequency of 10¹³ per second. It leaves out getting away on the far side, and the atom's leaving by easier ways.", "at_100_C": {"r²SCAN+rVV10": -121.1, "HSE06+rVV10": -128.3, "rev-vdW-DF2": -117.2, "RPBE": -114.8, "spread_in_decades": 13.5}, "at_400_C": {"r²SCAN+rVV10": -61.3, "HSE06+rVV10": -65.3, "rev-vdW-DF2": -59.2, "RPBE": -57.8, "spread_in_decades": 7.5}}, "landing_from_above": {"height_A": 2.08, "nearest_neighbours_A": {"C": [2.58, 2.58, 2.6, 2.71, 2.71, 2.74, 2.74]}, "guest_hirshfeld_moment_muB": 0.0, "guest_bader_charge_e": 0.92, "largest_move_of_a_sheet_atom_A": 0.08, "cell_moment_muB": {"r²SCAN+rVV10": 0.62, "HSE06+rVV10": 0.97, "rev-vdW-DF2": 0.0, "RPBE": 0.0}, "about_the_moments": "On the finer k-mesh r²SCAN+rVV10 gives the cell 0.4 μB, so these moments, and the splitting of any levels, come partly from the coarser one.", "work_function_of_the_upper_face_eV": 3.39}, "top_of_the_path": {"height_A": 0.07, "nearest_neighbours_A": {"C": [1.93, 1.97, 2.12, 2.12, 2.16, 2.18, 2.29, 2.47]}, "guest_hirshfeld_moment_muB": 0.1, "guest_bader_charge_e": 0.82, "sheet_bonds_opened": ["C–C from 1.49 to 3.54 Å"], "largest_move_of_a_sheet_atom_A": 1.59, "cell_moment_muB": {"r²SCAN+rVV10": 1.0, "HSE06+rVV10": 1.0, "rev-vdW-DF2": 1.0, "RPBE": 1.0}, "work_function_of_the_upper_face_eV": 4.44, "energy_of_bending_the_sheet_alone_eV": 8.42}, "path": {"about": "From above to below, in r²SCAN+rVV10, without the finer mesh. Energies count from the landing from above, and the images' include the smearing's entropy.", "steps": [{"minimum_eV": 0.0, "height_A": 2.08, "nearest_neighbours_A": {"C": [2.58, 2.58, 2.6, 2.71, 2.71, 2.74, 2.74]}}, {"hop": "climbed", "top_eV": 9.95, "images_height_A": [2.08, 2.08, 2.17, 1.74, 0.07, -1.7, -2.1, -2.07, -2.08], "images_eV": [0.0, 0.07, 0.49, 5.43, 9.96, 4.71, 0.42, 0.02, 0.0], "images_cell_moment_muB": [0.6, 0.6, 0.6, 1.0, 1.0, 1.0, 0.6, 0.6, 0.6]}, {"minimum_eV": 0.0, "height_A": -2.08, "nearest_neighbours_A": {"C": [2.58, 2.58, 2.6, 2.71, 2.71, 2.74, 2.74]}}], "crosses_this_far_from_the_axis_A": 0.7, "higher_paths_tops_eV": [10.58]}, "structures": {"about": "Cartesian positions in Å, from r²SCAN+rVV10, of the guest and of 24 of the sheet's atoms about its way.", "cell": [[13.051, 0.0, 0.0], [0.0, 19.346, 0.0], [0.0, 0.0, 14.0]], "empty": ["C -2.78 1.10 0.05", "C -1.43 0.72 0.05", "C 0.95 1.38 0.04", "C -0.44 1.71 0.04", "C 1.84 2.52 0.03", "C 1.38 3.87 0.01", "C -0.92 3.08 0.02", "C 3.74 -1.10 0.05", "C 3.26 2.38 0.04", "C 3.26 -2.38 0.04", "C -2.31 -3.41 0.02", "C 2.89 0.00 0.06", "C 1.50 0.00 0.05", "C 3.74 1.10 0.05", "C 1.84 -2.52 0.03", "C -0.44 -1.71 0.04", "C 0.95 -1.38 0.04", "C -0.92 -3.08 0.02", "C 0.00 -4.16 0.01", "C 1.38 -3.87 0.01", "C -1.43 -0.72 0.05", "C -3.64 0.00 0.06", "C -2.78 -1.10 0.05", "C -3.27 -2.38 0.04"], "landing_from_above": ["Na -0.05 -0.01 2.17", "C -2.79 1.11 0.14", "C -1.44 0.72 0.12", "C 0.95 1.39 0.08", "C -0.45 1.72 0.08", "C 1.85 2.53 0.08", "C 1.38 3.87 0.04", "C -0.92 3.09 0.06", "C 3.75 -1.11 0.12", "C 3.26 2.38 0.09", "C 3.26 -2.38 0.07", "C -2.32 -3.41 0.03", "C 2.89 0.00 0.13", "C 1.51 0.00 0.09", "C 3.75 1.11 0.13", "C 1.85 -2.53 0.05", "C -0.45 -1.72 0.06", "C 0.95 -1.39 0.07", "C -0.92 -3.09 0.03", "C 0.00 -4.16 0.00", "C 1.38 -3.87 0.01", "C -1.44 -0.72 0.11", "C -3.64 0.00 0.14", "C -2.79 -1.11 0.13", "C -3.27 -2.38 0.08"], "top_of_the_path": ["Na 0.57 -0.32 0.22", "C -2.73 1.07 0.15", "C -1.35 0.69 0.12", "C 1.03 1.60 1.07", "C -0.39 1.73 0.60", "C 1.91 2.68 0.84", "C 1.42 3.97 0.58", "C -0.89 3.09 0.52", "C 3.65 -1.11 0.44", "C 3.32 2.44 0.75", "C 3.19 -2.33 -0.10", "C -2.39 -3.45 -0.57", "C 2.91 0.05 0.91", "C 1.74 0.43 1.55", "C 3.79 1.14 0.71", "C 1.82 -2.61 -0.54", "C -0.51 -1.84 -0.80", "C 0.89 -1.75 -1.10", "C -1.00 -3.17 -0.70", "C -0.04 -4.23 -0.60", "C 1.35 -3.95 -0.48", "C -1.42 -0.75 -0.40", "C -3.60 0.00 -0.07", "C -2.78 -1.10 -0.37", "C -3.31 -2.37 -0.47"]}, "run_times": ["relaxation with r²SCAN+rVV10 in our DFT code (2 atoms): 4 s on 8 vCPUs (AMD EPYC).", "starting structures, relaxed by the learned potential PET-MAD-S 1.6 (96 atoms): 95 s on 4 vCPUs (AMD EPYC).", "relaxation with r²SCAN+rVV10 in our DFT code (96 atoms): 37 s on 16 vCPUs (AMD EPYC).", "r²SCAN+rVV10 relaxations in our DFT code, with searches for lower electronic states, 6 runs (96 to 97 atoms): 43 to 532 s each on 16 vCPUs (AMD EPYC).", "a search for resting places and paths, by the learned potential PET-MAD-S 1.6 (97 atoms): 1,117 s on 8 vCPUs (AMD EPYC).", "r²SCAN+rVV10 climbing elastic band in our DFT code, with a search for lower electronic states at its top, 2 runs (97 atoms): 946 to 1,608 s each on 16 vCPUs (AMD EPYC).", "single points in our DFT code, with searches for lower electronic states, by r²SCAN+rVV10, rev-vdW-DF2, RPBE, 6 runs (1 to 97 atoms): 38 to 621 s each on 16 vCPUs (AMD EPYC, AMD EPYC 9755).", "HSE06+rVV10 single point in our DFT code, started from r²SCAN+rVV10's, with searches for lower electronic states, 4 runs (1 to 97 atoms): 14 to 48 s each on one H200.", "single points in our DFT code, with searches for lower electronic states, by r²SCAN+rVV10 (96 atoms): 158 s on 16 vCPUs (AMD EPYC).", "r²SCAN+rVV10 relaxation of the solid metal in our DFT code (1 atoms): 13 s on 8 vCPUs (AMD EPYC)."]}